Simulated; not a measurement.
{"material": "amorphous SiO₂/largely crystalline HfO₂ with an oxide layer of 75% Sr and 25% Ca", "family": "dipole layers between amorphous silica and largely crystalline hafnia", "design": {"dopant": "Sr", "codopant": "Ca", "share": 25}, "added_cations_1e14_per_cm2": {"Ca": 1.81, "Sr": 5.44}, "method": "Learned potentials made this structure. NEP89 quenched the two films, and PET-MAD relaxed them, and then, with every mass set to 25 u, melted the middle of the stack at 5000 K, held it at 3200 K for 4.5 ps, cooled it to 1400 K in 9 ps and then to 100 K, and relaxed it. r²SCAN at 500 eV (PAW, Γ point, dipole correction) then relaxed it for up to 12 steps, towards 0.12 eV/Å. Atoms tagged 0 stayed where the potentials put them, and those tagged 2 moved as one body. The undoped stacks' and crystalline oxides' values were calculated beforehand in the DFT code, with the same PAW files. A threshold shift is the vacuum step of a blank, which is the same stack with a layer of HfO₂, less this stack's.", "check_against_measurements": "This method missed its check: for six elements, differences between mean shifts were 0.32 V off, where 0.25 was allowed and predicting no change gives 0.44. That supports a large change's direction, and not its size. The other quantities are unchecked. No measured shift was compared for Ca. Measured with Sr alone, in other stacks: the most negative of five caps of unknown dose (Kirsch et al., Applied Physics Letters, 2008), whose shifts were 0.25 to 0.6 V in size (Sivasubramani et al., VLSI Symposium 2007).", "limits": "There is no silicon channel, gate metal or fixed charge, and the layer was put at the interface by hand. The potentials have no explicit long-range electrostatics. PET-MAD's energies favour large dipoles more than r²SCAN's do, so it probably exaggerates differences between layers. The slab's free faces can set its gap. The melt's height is fixed by an assumed volume for each oxide, which the added thickness mostly repeats.", "note": "This is one small glass. Its step scatters from glass to glass by 0.6 to 1.2 V, depending on the layer, so only the mean of many is a prediction. A state's shares are as the DFT code divides it among the atoms, and another division would give other shares.", "zero_of_the_shifts": "The blank only adds HfO₂ to HfO₂, which should shift nothing, yet its vacuum step lies 0.26 ± 0.05 V from that of the stack with no layer, for an unknown cause. So the zero of these shifts is unsure by about that much, and those from the blank were mostly more negative than the measured ones.", "threshold_shift_of_all_cells_V": {"mean": -1.085, "standard_error": 0.088, "cells": 127, "mean_from_the_stack_with_no_layer": -0.816}, "r2SCAN": {"vacuum_step_hafnia_less_silica_eV": -1.558, "slab_gap_eV": 4.247, "highest_filled_state_shares": {"O": 0.95, "Si": 0.03, "Hf": 0.01, "Ca": 0.0, "Sr": 0.01}, "lowest_empty_state_shares": {"O": 0.43, "Si": 0.0, "Hf": 0.57, "Ca": 0.0, "Sr": 0.0}, "threshold_shift_V": 0.467, "largest_force_left_eV_per_angstrom": 0.506, "dopants": {"Ca": {"effective_coordination_number": 5.06, "oxygen_bond_angstrom": 2.344, "share_of_its_oxygens_on_Si": 0.33, "share_of_its_oxygens_on_Hf": 0.67}, "Sr": {"effective_coordination_number": 5.71, "oxygen_bond_angstrom": 2.534, "share_of_its_oxygens_on_Si": 0.6, "share_of_its_oxygens_on_Hf": 0.48}}, "Si_O_Si_bridges": 43, "oxygens_on_one_Si": 11, "O_O_bonds": 0}, "structure_from_the_learned_potentials": {"cell_angstrom": [10.5, 10.5, 29.0], "elements": "O O O Si O O Si Si O O O O O O Si O O Si Si O O O Si O O Si Si Si Si O O O Si Si O O O O O O O O O Si O Si O O O O O O Si Si Si O Si O Si O Si O O Si O Si Si O O O O O O O Hf Hf O O O Hf O O O Hf O Hf Hf O O O O Hf O Hf O O Hf O Hf O Hf O O Hf O Hf O O O O O O Hf O O O O Hf Hf Hf O O O O O Hf O Hf O O O Hf Hf Hf O O Hf O Hf O O O O O O Ca Sr O Ca Sr O O O Sr Sr Sr O O O Sr", "tags": "0101010001001100011110011111000000101000011100110011001110000000111100112121111221111222211111112111122221221222211122112221111212112112212211211111111111111111", "positions_angstrom": [[1.491, 1.993, 8.93], [0.829, 3.272, 13.477], [9.067, 2.102, 5.424], [6.214, 9.413, 10.898], [9.126, 8.83, 7.582], [3.297, 9.033, 12.638], [10.117, 4.784, 8.306], [3.852, 3.66, 6.593], [1.049, 8.034, 7.648], [5.07, 8.502, 10.204], [8.272, 7.332, 5.581], [5.706, 0.946, 8.151], [7.716, 2.012, 9.912], [0.371, 10.231, 8.646], [5.2, 6.271, 7.208], [8.322, 10.027, 5.386], [3.523, 3.583, 8.153], [0.884, 0.692, 9.777], [10.437, 3.121, 14.816], [0.873, 3.763, 16.012], [9.144, 7.206, 13.592], [2.605, 4.09, 5.681], [10.39, 8.672, 8.584], [3.644, 2.686, 10.678], [0.362, 5.709, 12.193], [8.831, 2.02, 11.12], [6.386, 1.318, 12.625], [0.188, 4.479, 11.187], [1.323, 4.971, 6.055], [8.034, 4.657, 5.778], [4.728, 7.453, 6.202], [4.507, 6.543, 8.655], [7.152, 0.854, 8.902], [3.943, 8.838, 6.498], [2.622, 7.787, 10.337], [4.949, 4.838, 6.503], [9.865, 5.088, 9.85], [9.481, 3.463, 7.602], [6.614, 1.457, 5.705], [8.233, 0.871, 7.683], [0.058, 4.29, 5.316], [7.197, 9.916, 9.679], [3.5, 2.217, 13.403], [3.87, 7.914, 9.313], [1.112, 4.947, 7.683], [1.286, 8.006, 6.036], [10.169, 1.15, 10.785], [1.558, 4.05, 10.409], [4.82, 10.1, 6.071], [6.773, 6.34, 7.469], [9.457, 3.446, 11.54], [10.056, 8.016, 9.951], [9.26, 3.594, 5.985], [5.319, 1.043, 6.561], [2.609, 3.118, 9.5], [1.819, 10.332, 10.846], [4.168, 3.137, 12.232], [9.29, 6.03, 7.666], [9.034, 8.709, 5.957], [0.013, 8.662, 5.308], [8.076, 6.075, 6.585], [2.578, 8.879, 5.647], [1.52, 6.485, 5.558], [8.101, 0.973, 6.06], [5.686, 0.255, 11.599], [2.16, 8.828, 11.561], [0.172, 7.026, 13.186], [0.821, 8.309, 12.36], [3.565, 8.89, 8.077], [4.25, 2.17, 6.165], [5.789, 2.768, 12.258], [8.036, 1.351, 12.371], [7.0, 5.368, 22.986], [0.569, 8.732, 17.375], [4.287, 5.605, 23.086], [2.732, 8.885, 19.124], [5.29, 3.515, 19.232], [1.743, 9.941, 15.384], [8.943, 3.718, 14.815], [4.404, 1.702, 23.125], [8.311, 0.253, 23.128], [6.359, 7.052, 14.743], [10.427, 3.923, 18.875], [9.771, 8.916, 19.463], [6.368, 0.286, 19.478], [7.069, 7.295, 22.299], [1.505, 3.561, 21.517], [5.366, 7.318, 23.519], [0.085, 3.485, 23.105], [1.015, 6.796, 14.576], [2.821, 6.924, 20.099], [1.774, 3.372, 17.797], [5.467, 6.113, 18.377], [10.468, 0.118, 16.661], [8.428, 1.394, 20.778], [5.958, 1.078, 16.986], [9.662, 9.075, 22.921], [2.514, 3.796, 19.776], [3.828, 5.358, 19.269], [0.154, 7.155, 19.744], [9.298, 2.189, 19.059], [8.128, 8.053, 23.692], [8.414, 6.178, 21.155], [9.278, 5.104, 22.68], [5.795, 1.951, 21.692], [4.893, 1.522, 18.555], [2.818, 2.111, 22.044], [4.998, 5.392, 21.271], [0.493, 1.673, 17.802], [2.433, 5.017, 22.523], [3.082, 10.494, 23.285], [8.587, 9.008, 21.21], [6.489, 3.873, 21.538], [5.925, 8.779, 16.702], [3.385, 9.515, 20.983], [2.875, 5.088, 17.53], [10.361, 6.764, 23.165], [4.277, 8.931, 22.755], [5.196, 6.928, 16.393], [7.19, 9.873, 17.78], [4.735, 3.652, 23.6], [5.595, 0.012, 23.246], [8.123, 3.292, 22.584], [8.157, 8.301, 18.551], [3.298, 7.934, 17.419], [9.394, 5.576, 19.428], [7.855, 4.05, 19.974], [9.489, 1.796, 22.462], [4.004, 4.711, 12.517], [0.31, 0.347, 23.073], [8.386, 5.629, 17.722], [6.774, 4.435, 18.005], [6.931, 0.112, 21.62], [1.954, 8.036, 15.926], [1.127, 9.984, 19.692], [2.981, 7.345, 22.981], [1.791, 0.215, 21.552], [3.621, 6.987, 15.105], [1.397, 6.822, 21.774], [5.902, 8.766, 21.352], [0.432, 1.87, 20.909], [0.175, 5.101, 21.17], [0.939, 8.791, 21.888], [9.178, 0.176, 18.483], [3.38, 2.276, 17.293], [7.691, 1.947, 15.567], [4.153, 0.548, 15.486], [10.28, 1.475, 15.078], [8.177, 5.738, 15.288], [7.594, 9.002, 14.192], [8.511, 10.242, 16.124], [7.962, 2.72, 17.699], [6.931, 8.365, 11.86], [4.752, 7.028, 12.904], [2.665, 4.635, 14.604], [1.451, 0.928, 13.214], [3.701, 10.448, 18.496], [6.134, 4.86, 16.2], [6.26, 0.786, 14.126], [8.122, 6.978, 10.146]]}, "structure_after_r2SCAN": {"cell_angstrom": [10.5, 10.5, 29.0], "elements": "O O O Si O O Si Si O O O O O O Si O O Si Si O O O Si O O Si Si Si Si O O O Si Si O O O O O O O O O Si O Si O O O O O O Si Si Si O Si O Si O Si O O Si O Si Si O O O O O O O Hf Hf O O O Hf O O O Hf O Hf Hf O O O O Hf O Hf O O Hf O Hf O Hf O O Hf O Hf O O O O O O Hf O O O O Hf Hf Hf O O O O O Hf O Hf O O O Hf Hf Hf O O Hf O Hf O O O O O O Ca Sr O Ca Sr O O O Sr Sr Sr O O O Sr", "tags": "0101010001001100011110011111000000101000011100110011001110000000111100112121111221111222211111112111122221221222211122112221111212112112212211211111111111111111", "positions_angstrom": [[1.491, 1.993, 8.93], [0.934, 3.544, 12.86], [9.067, 2.102, 5.424], [6.287, 9.381, 10.782], [9.126, 8.83, 7.582], [3.325, 9.222, 12.538], [10.117, 4.784, 8.306], [3.852, 3.66, 6.593], [1.049, 8.034, 7.648], [5.069, 8.52, 10.186], [8.272, 7.332, 5.581], [5.706, 0.946, 8.151], [7.701, 2.018, 9.904], [0.342, 10.252, 8.571], [5.2, 6.271, 7.208], [8.322, 10.027, 5.386], [3.523, 3.583, 8.153], [0.857, 0.699, 9.696], [10.718, 3.367, 14.368], [1.288, 3.931, 15.474], [9.205, 7.304, 13.352], [2.605, 4.09, 5.681], [10.39, 8.672, 8.584], [3.729, 2.632, 10.614], [0.327, 5.822, 12.05], [8.845, 2.041, 11.077], [6.426, 1.312, 12.473], [0.351, 4.313, 11.394], [1.323, 4.971, 6.055], [8.034, 4.657, 5.778], [4.728, 7.453, 6.202], [4.507, 6.543, 8.655], [7.152, 0.854, 8.902], [3.943, 8.838, 6.498], [2.675, 7.757, 10.353], [4.949, 4.838, 6.503], [10.032, 4.948, 9.873], [9.481, 3.463, 7.602], [6.614, 1.457, 5.705], [8.233, 0.871, 7.683], [0.058, 4.29, 5.316], [7.264, 9.907, 9.614], [3.692, 2.394, 13.339], [3.892, 7.905, 9.287], [1.112, 4.947, 7.683], [1.286, 8.006, 6.036], [10.202, 1.197, 10.749], [1.695, 4.026, 10.463], [4.82, 10.1, 6.071], [6.773, 6.34, 7.469], [9.354, 3.478, 11.548], [10.095, 8.087, 9.989], [9.26, 3.594, 5.985], [5.319, 1.043, 6.561], [2.631, 3.109, 9.482], [1.837, 10.327, 10.71], [4.327, 3.216, 12.066], [9.29, 6.03, 7.666], [9.034, 8.709, 5.957], [0.013, 8.662, 5.308], [8.076, 6.075, 6.585], [2.578, 8.879, 5.647], [1.52, 6.485, 5.558], [8.101, 0.973, 6.06], [5.738, 0.231, 11.487], [2.204, 8.878, 11.468], [0.278, 7.07, 13.098], [0.918, 8.373, 12.338], [3.565, 8.89, 8.077], [4.25, 2.17, 6.165], [5.935, 2.794, 12.078], [8.088, 1.28, 12.32], [7.192, 5.638, 22.599], [0.648, 8.99, 17.043], [4.479, 5.875, 22.699], [2.939, 9.188, 18.784], [5.497, 3.805, 18.937], [1.866, 10.112, 15.09], [9.24, 3.971, 14.496], [4.596, 1.972, 22.739], [8.503, 0.524, 22.741], [6.484, 7.232, 14.522], [10.618, 4.225, 18.422], [9.956, 9.19, 19.037], [6.545, 0.572, 19.117], [7.261, 7.566, 21.913], [1.697, 3.831, 21.13], [5.558, 7.588, 23.132], [0.277, 3.756, 22.718], [1.031, 6.86, 14.518], [3.013, 7.202, 19.722], [1.934, 3.637, 17.434], [5.639, 6.367, 17.977], [10.654, 0.403, 16.254], [8.618, 1.667, 20.395], [6.155, 1.432, 16.692], [9.854, 9.346, 22.534], [2.715, 4.052, 19.39], [4.013, 5.624, 18.922], [0.316, 7.42, 19.346], [9.495, 2.477, 18.688], [8.32, 8.324, 23.306], [8.606, 6.448, 20.768], [9.47, 5.375, 22.293], [5.987, 2.222, 21.306], [5.079, 1.838, 18.242], [3.01, 2.382, 21.657], [5.19, 5.662, 20.884], [0.693, 1.951, 17.397], [2.625, 5.288, 22.136], [3.274, 10.764, 22.898], [8.779, 9.279, 20.824], [6.681, 4.144, 21.151], [6.048, 9.164, 16.342], [3.604, 9.819, 20.595], [3.038, 5.382, 17.18], [10.553, 7.035, 22.779], [4.469, 9.202, 22.368], [5.335, 7.288, 16.111], [7.388, 10.23, 17.42], [4.927, 3.923, 23.214], [5.787, 0.283, 22.859], [8.314, 3.562, 22.197], [8.314, 8.616, 18.145], [3.47, 8.256, 17.065], [9.563, 5.847, 19.038], [8.08, 4.295, 19.579], [9.681, 2.067, 22.076], [4.251, 4.798, 12.348], [0.502, 0.618, 22.686], [8.504, 5.9, 17.343], [6.948, 4.648, 17.626], [7.123, 0.382, 21.233], [2.052, 8.204, 15.64], [1.332, 10.26, 19.302], [3.173, 7.616, 22.594], [1.983, 0.486, 21.165], [3.748, 7.185, 14.834], [1.589, 7.093, 21.387], [6.094, 9.036, 20.966], [0.619, 2.155, 20.501], [0.358, 5.358, 20.762], [1.131, 9.062, 21.502], [9.368, 0.479, 18.11], [3.601, 2.606, 16.95], [7.802, 2.254, 15.153], [4.319, 0.513, 15.393], [10.621, 1.729, 14.615], [8.287, 5.901, 15.0], [7.725, 9.204, 13.968], [8.696, 10.604, 15.742], [8.188, 2.986, 17.296], [6.975, 8.367, 11.793], [4.804, 7.181, 12.622], [3.551, 4.564, 14.754], [1.818, 1.007, 12.93], [3.893, 10.751, 18.102], [6.221, 4.89, 15.825], [6.279, 0.856, 13.991], [8.617, 6.7, 10.921]]}, "run_times": ["melt and quench of 2 cells with the learned potential PET-MAD, 64 runs (160 atoms): 2,532 to 5,174 s each on 4 vCPUs (AMD EPYC, Intel Xeon).", "r²SCAN relaxation, 127 runs (160 atoms): 103 to 1,049 s each on 16 vCPUs (AMD EPYC, Intel Xeon).", "HSE06 single point, 4 runs (160 atoms): 415 to 643 s each on 16 vCPUs (AMD EPYC)."]}